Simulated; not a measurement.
{"material": "amorphous Al₅₆Si₂₆Hf₁₈ oxynitride with 50% N", "nominal_atomic_percent": {"Al": 23.57, "Hf": 7.58, "N": 28.96, "O": 28.96, "Si": 10.94}, "how_its_cells_were_made": "The learned potential PET-MAD-S 1.6 cooled 6 melts of about 101 atoms (starting temperature 3700 to 4400 K) at 81 to 97 K/ps, with its pressure corrected to DFT's, to 45% of their starting temperature, and then to 300 K in a few ps. VASP, in r²SCAN+rVV10 without spin, then relaxed each glass's atoms and volume at 0 K. Springs kept the hot anions from pairing. So fast a quench leaves more disorder than a real glass has, and the composition may really crystallise or unmix.", "cell": "Number 3 of 6. One cell's values scatter about the glass's.", "atoms_in_the_cell": {"Al": 24, "Hf": 8, "N": 30, "O": 29, "Si": 11}, "structure": {"method": "A learned potential's quench, last relaxed in r²SCAN+rVV10 by our DFT code.", "cubic_cell_side_angstrom": 10.591, "positions_angstrom": {"Al": [[3.01, 5.9, 0.63], [3.75, 1.74, 7.45], [4.73, 6.81, 2.39], [2.89, 3.86, 9.29], [3.22, 8.69, 4.42], [0.88, 2.84, 7.16], [1.76, 8.61, 1.54], [6.26, 10.42, 8.99], [4.44, 9.08, 0.84], [3.69, 6.91, 8.31], [6.71, 2.68, 10.21], [7.84, 5.91, 3.7], [3.94, 3.57, 2.7], [0.5, 5.22, 9.55], [9.51, 8.41, 3.18], [1.68, 5.32, 6.7], [8.19, 5.38, 9.33], [6.9, 4.95, 1.1], [9.07, 9.62, 7.4], [1.56, 3.15, 1.22], [9.2, 3.0, 0.34], [10.23, 8.82, 10.17], [7.44, 9.66, 1.02], [2.25, 2.74, 4.69]], "Hf": [[4.7, 5.65, 5.16], [9.12, 6.61, 6.35], [1.48, 0.89, 9.66], [10.28, 5.83, 1.42], [10.2, 0.31, 1.56], [6.5, 9.44, 3.56], [5.52, 4.82, 8.11], [8.6, 1.23, 4.92]], "N": [[2.83, 2.45, 10.55], [0.12, 2.1, 0.78], [9.51, 4.7, 10.36], [0.29, 7.09, 9.78], [6.56, 4.5, 9.86], [8.99, 9.95, 0.27], [4.1, 3.58, 4.54], [1.46, 4.92, 0.59], [0.85, 3.97, 5.52], [5.6, 1.33, 9.84], [6.09, 9.07, 10.42], [8.09, 8.11, 7.23], [1.01, 9.88, 0.42], [3.25, 7.65, 1.0], [5.59, 7.02, 8.57], [8.46, 2.46, 6.64], [10.2, 10.07, 3.52], [7.52, 3.03, 1.32], [4.97, 2.36, 1.77], [3.54, 5.81, 6.83], [5.09, 1.43, 6.25], [0.46, 6.73, 6.95], [1.4, 4.28, 8.27], [5.65, 9.52, 7.47], [8.09, 5.21, 7.55], [0.04, 1.63, 8.29], [6.72, 2.34, 4.1], [6.97, 0.34, 2.31], [6.11, 4.09, 6.19], [8.65, 4.79, 4.99]], "O": [[9.75, 2.51, 3.92], [5.11, 8.61, 2.43], [1.66, 1.11, 4.29], [5.99, 7.1, 5.93], [2.41, 2.29, 6.48], [7.92, 7.01, 9.97], [0.17, 7.72, 2.07], [8.03, 0.24, 8.28], [4.01, 5.17, 1.94], [2.97, 0.6, 8.49], [2.23, 3.14, 2.83], [1.81, 9.2, 5.38], [10.54, 9.18, 8.37], [4.71, 9.6, 4.86], [8.32, 2.4, 9.46], [6.08, 5.97, 3.47], [5.88, 6.54, 0.87], [3.65, 5.5, 9.57], [7.88, 8.5, 2.41], [3.74, 0.05, 0.76], [9.59, 0.02, 6.1], [8.27, 5.67, 2.01], [10.58, 4.9, 3.1], [3.7, 7.03, 4.0], [8.86, 7.28, 4.36], [2.44, 8.07, 8.39], [2.25, 9.41, 3.05], [7.02, 10.36, 5.27], [4.22, 3.29, 8.27]], "Si": [[8.94, 1.68, 8.11], [6.56, 2.04, 2.43], [0.87, 7.74, 8.27], [6.39, 7.97, 7.25], [6.36, 7.39, 10.11], [7.84, 4.03, 6.35], [5.53, 10.43, 6.06], [4.3, 1.53, 0.4], [10.13, 4.02, 4.39], [5.49, 2.75, 5.21], [1.2, 10.19, 4.23]]}}, "density": {"method": "The volume that VASP's r²SCAN+rVV10 gave after the learned potential's quench.", "known_error": "It was 4% from the measured density (root mean square) in 45 oxide glasses and dense films.", "g_per_cm3": 4.57}, "thermal_conductivity": {"method": "Calculated by the harmonic theory of Allen and Feldman, in r²SCAN+rVV10 without spin, by our plane-wave PAW DFT code. That relaxed the cell's atoms again at its volume, to 0.003 eV/Å, and found its force constants by perturbation theory, at 500 eV and Γ. They were interpolated to 4×4×4 wavevectors, with the long-ranged forces of the Born charges. A mode's diffusivity sums its couplings to the others by the heat flux, and we gave that sum's delta function a Gaussian's standard deviation of 1.5 meV, which is four spacings of the lower half of the modes. The modes have Bose–Einstein statistics, and the structure is frozen at every temperature. Anharmonicity, the long free paths of sound waves, any electrons' heat and a film's interfaces are left out.", "known_error": "It usually reads low, and it failed its check on films. For about 55 bulk oxide glasses at room temperature, it gave a median 0.8 of the measured value, and 0.65 to 1.1 for eight in ten. About a quarter of those were measured as diffusivities, which we multiplied by our own heat capacities. For 19 oxide and nitride films the median was 0.8 too, but that range was 0.5 to 1.6, and it predicted the changes between one laboratory's films no better than assuming none. In–Zn and In–Ga–Zn oxides read 0.45 to 0.75, and no oxide of Hf or Zr could be checked. Other temperatures are nearly unchecked, and the cold values can be much lower still, as Si₃N₄'s was at 100 K.", "at_300_k_w_per_m_k": 0.923, "along_x_y_and_z_at_300_k_w_per_m_k": [0.883, 0.932, 0.954], "by_temperature_w_per_m_k": {"100 K": 0.358, "150 K": 0.56, "200 K": 0.716, "250 K": 0.834, "300 K": 0.923, "400 K": 1.04, "500 K": 1.11, "600 K": 1.16}}, "dielectric_response": {"method": "Perturbation theory in r²SCAN+rVV10 by our DFT code, on a shifted 2×2×2 mesh, with the ions' part from the harmonic modes at Γ. One soft mode can dominate that part in a cell.", "known_error": "These weren't themselves checked against measurements. In 356 oxide cells both constants were a median 2% above those of a method in VASP, whose static constant erred by about 25% against measured oxides. That one was 1.6 to 1.8 times too high for five of nine films with much La or Zr, and only 0.4 to 0.6 of the four highest measured constants, those of Nb₂O₅, SrTa₂O₆, LaLuO₃ and a bismuth borate.", "electronic_dielectric_constant": 3.88, "static_dielectric_constant": 10.8, "mean_born_charges_e": {"Al": 2.77, "Hf": 4.22, "N": -2.48, "O": -2.11, "Si": 3.23}}, "run_times": ["r²SCAN+rVV10 relaxation, perturbation theory with a field and Allen–Feldman sums in our DFT code (102 atoms): 436 s on 16 vCPUs (AMD EPYC)."]}